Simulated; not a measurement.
{"guest": "Ru", "face": "IrSi(011)", "about": "Ru in place of Ir, from the face inwards. That bears on whether it gathers at the face of a growing film of IrSi, or is buried in it. The face was cut from the crystal with a = 5.56, b = 3.29, c = 6.27 Å, with Si outermost.", "method": "Plane-wave PAW DFT in VASP 6.6.1, with its usual datasets at 450 eV. rev-vdW-DF2 made the structures, from the proposals of the learned potential PET-MAD. RPBE, BEEF-vdW and r²SCAN+rVV10 are single points on those, with all lengths scaled to each one's own lattice. The face is an ideal one, in a small cell with no other defect, and energies are electronic unless they say otherwise. The slab is Ir32Si32, 10.3 Å thick with its lowest 20 atoms held, in a cell of 0.79 nm² by 24.1 Å. Its k-mesh is 3×3 for structures and 4×4 shifted for energies, which are extrapolated from a Gaussian smearing of 0.2 eV, and have a dipole correction. The slab's runs have no spin, and each state was tested for a magnet from one start in rev-vdW-DF2. Against rev-vdW-DF2's, lengths are +0.6% in RPBE, +0.3% in BEEF-vdW, -0.5% in r²SCAN+rVV10. The guest is counted from solid Ru, and the atom that it replaces from solid Ir, which needn't be in equilibrium with this compound.", "search": "One Ir atom was replaced in each of 3 of its planes. At each site, PET-MAD relaxed 32 starts up to 1.5 Å off the site, and DFT the lowest one or two that stayed within 2.4 Å of it and left the other atoms on theirs. Any structure in which whole planes of the film had slid was set aside, even if lower, since these values are for the unfaulted film. The guest may be lower between the atoms, on top of the face, or where a neighbour has filled the site, none of which is sought here, and nor is any barrier.", "known_errors": ["Our check against measurements, mostly quoted ones, had only lone atoms in pure metals, with no halogen and only two on a lattice site. It added the interstitials' zero-point energies. For the deepest H's energy against the enthalpy of solution in the bulk, in 14 cases (H), rev-vdW-DF2 was off by a mean 0.11 eV (24% of their mean size), and by 21% in the changes between them, which met our mark. The first figure is 42% in RPBE, 52% in BEEF-vdW and 23% in r²SCAN+rVV10. For the face's state against the deepest, beside the enthalpy of segregation, in 15 cases (C, S, Si and H), rev-vdW-DF2 was off by a mean 0.29 eV (23% of their mean size), and by 56% in the changes between them, which missed our mark. The first figure is 25% in RPBE, 25% in BEEF-vdW and 30% in r²SCAN+rVV10. Those on a lattice site were off by 0.70 eV (50%) and 0.75 eV (79%), against measurements that we had marked beforehand as weak.", "In random samples, the differences between a case's states and tops moved by a mean 0.01 eV (1% of their mean size) and at most 0.10 eV, in 174 cases, with two more k-points each way in rev-vdW-DF2. Lone atoms' formation energies then moved by a mean 0.01 eV (1% of their mean size) and at most 0.14 eV, in 171 cases. The Bader charges' grid wasn't tested.", "Our DFT code, a second code with its own datasets, differed on the energies between states and tops by a mean 0.02 eV (1% of their mean size) and at most 0.14 eV, in 122 cases, and in r²SCAN+rVV10 by a mean 0.02 eV (1% of their mean size) and at most 0.15 eV, in 122 cases. It didn't repeat the formation energies.", "On lattice sites, a larger slab moved those differences in rev-vdW-DF2 by a mean 0.11 eV (13% of their mean size) and at most 0.53 eV, in 18 cases, and the formation energies by a mean 0.09 eV (5% of their mean size) and at most 0.59 eV, in 20 cases.", "Between the atoms, a larger slab moved those differences in rev-vdW-DF2 by a mean 0.08 eV (4% of their mean size) and at most 0.37 eV, in 9 cases, and the formation energies by a mean 0.05 eV (4% of their mean size) and at most 0.20 eV, in 9 cases.", "With three times the starts, on the same potential, 1 of 119 states and 1 of 15 tops were new or over 0.05 eV lower."], "sites": [{"site_under_the_outermost_atoms_Å": 0.6, "the_guest_lies": "in the site", "formation_energy_eV": {"rev-vdW-DF2": 0.55, "RPBE": 0.57, "BEEF-vdW": 0.52, "r²SCAN+rVV10": 0.61, "range": "0.09 eV, 16% of their mean size", "signs": "agree"}, "energy_over_that_at_3.5_Å_eV": {"rev-vdW-DF2": 0.2, "RPBE": 0.2, "BEEF-vdW": 0.21, "r²SCAN+rVV10": 0.23, "range": "0.03 eV, 14% of their mean size", "signs": "agree"}, "in_rev-vdW-DF2": {"move_off_the_site_Å": 0.09, "height_over_the_clean_face's_outermost_atoms_Å": -0.53, "nearest_neighbours_Å": {"Si": [2.36, 2.37, 2.39, 2.44, 2.46], "Ir": [2.82]}, "bader_charge_e": -0.71, "largest_move_of_a_film_atom_Å": 0.11, "it_and_its_neighbours_Å": "Ru 0.00 0.00 -0.53; Si 0.98 -2.08 -0.01; Si -0.30 -1.09 -2.62; Si -2.29 -0.49 -0.04; Si 2.19 -0.44 -1.52; Si -0.14 2.23 -1.55; Ir -1.26 -2.50 -0.82"}}, {"site_under_the_outermost_atoms_Å": 0.8, "the_guest_lies": "in the site", "formation_energy_eV": {"rev-vdW-DF2": 0.45, "RPBE": 0.47, "BEEF-vdW": 0.43, "r²SCAN+rVV10": 0.51, "range": "0.08 eV, 17% of their mean size", "signs": "agree"}, "energy_over_that_at_3.5_Å_eV": {"rev-vdW-DF2": 0.11, "RPBE": 0.1, "BEEF-vdW": 0.12, "r²SCAN+rVV10": 0.13, "range": "0.03 eV, 26% of their mean size", "signs": "agree"}, "in_rev-vdW-DF2": {"move_off_the_site_Å": 0.16, "height_over_the_clean_face's_outermost_atoms_Å": -0.99, "nearest_neighbours_Å": {"Si": [2.38, 2.4, 2.42, 2.43, 2.44], "Ir": [2.82, 2.89]}, "bader_charge_e": -0.61, "largest_move_of_a_film_atom_Å": 0.07, "it_and_its_neighbours_Å": "Ru 0.00 0.00 -0.99; Si -2.14 0.50 -0.06; Si 2.28 0.48 -1.57; Si -0.90 2.19 -1.50; Si -1.14 -1.29 -2.71; Si 0.15 -2.24 -0.03; Ir -2.10 -1.84 -0.62; Ir 1.34 2.53 -0.63"}}, {"site_under_the_outermost_atoms_Å": 3.5, "the_guest_lies": "in the site", "formation_energy_eV": {"rev-vdW-DF2": 0.35, "RPBE": 0.37, "BEEF-vdW": 0.31, "r²SCAN+rVV10": 0.38, "range": "0.07 eV, 20% of their mean size", "signs": "agree"}, "in_rev-vdW-DF2": {"move_off_the_site_Å": 0.13, "height_over_the_clean_face's_outermost_atoms_Å": -3.55, "nearest_neighbours_Å": {"Si": [2.4, 2.43, 2.45, 2.45, 2.46, 2.58], "Ir": [2.85, 2.86]}, "bader_charge_e": -0.62, "largest_move_of_a_film_atom_Å": 0.22, "it_and_its_neighbours_Å": "Ru 0.00 0.00 -3.55; Si 1.22 0.40 -5.58; Si 0.97 -2.01 -4.50; Si 2.28 -0.45 -2.79; Si -0.04 2.31 -2.73; Si -2.24 -0.43 -4.49; Si -0.98 -1.39 -1.61; Ir -1.30 -2.52 -3.76; Ir 2.16 1.87 -3.74"}}], "run_times": ["rev-vdW-DF2 single points on a crystal at several volumes in VASP, 3 runs (1 to 8 atoms): 359 to 931 s each on 16 vCPUs (AMD EPYC).", "RPBE single points on a crystal at several volumes in VASP, 3 runs (1 to 8 atoms): 35 to 225 s each on 16 vCPUs (AMD EPYC).", "BEEF-vdW single points on a crystal at several volumes in VASP, 3 runs (1 to 8 atoms): 226 to 875 s each on 16 vCPUs (AMD EPYC, Intel Xeon).", "r²SCAN+rVV10 single points on a crystal at several volumes in VASP, 3 runs (1 to 8 atoms): 80 to 589 s each on 16 vCPUs (AMD EPYC).", "a search with the learned potential PET-MAD, 4 runs (64 atoms): 48 to 78 s each on 16 vCPUs (AMD EPYC).", "rev-vdW-DF2 relaxation of a slab in VASP, with the learned potential PET-MAD choosing the steps, 5 runs (64 atoms): 1,140 to 1,583 s each on 16 vCPUs (AMD EPYC, Intel Xeon).", "rev-vdW-DF2 single point on a slab in VASP, with Bader's charges by critic2, 4 runs (64 atoms): 442 to 665 s each on 16 vCPUs (AMD EPYC).", "RPBE, BEEF-vdW and r²SCAN+rVV10 single points on a slab in VASP, 4 runs (64 atoms): 1,360 to 2,997 s each on 16 vCPUs (AMD EPYC, Intel Xeon).", "rev-vdW-DF2 test for spin in VASP, 4 runs (64 atoms): 1,026 to 1,492 s each on 16 vCPUs (AMD EPYC)."]}